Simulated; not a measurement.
{"formula": "Sr6Fe(CN2)2N3", "space_group": "P2_12_12", "property": "phonon spectrum", "method": {"name": "harmonic phonons by finite displacements in r²SCAN", "program": "The DFT code for the forces and phonopy 4.13 for the interpolation, with our own scripts for the force constants and sums"}, "notes": ["Its magnetic state has less symmetry than its space group, as has any distortion that comes with it, which can split modes, and where it makes two kinds of one named point, the softer is listed.", "The LO–TO splitting is from Born charges and ε∞ found by perturbation theory with PBEsol+U, on the crystal as relaxed in PBEsol+U, with a U of 3.5 eV on Fe, so the longitudinal modes and the highest frequency are less sure than the rest.", "The optical frequencies at Γ are without the shift of the longitudinal modes.", "The zone's boundary is listed only where a wave doubles the cell.", "A negative frequency is an imaginary one.", "Wavevectors q are in the reciprocal axes of the conventional cell.", "The remaining notes are on the crystal's structure and ground state.", "r²SCAN can choose the wrong magnetic order, or give one to a crystal that really has none."], "caution": "Some of these results are doubtful; see the notes after them.", "values": {"has_imaginary_modes": null, "highest_frequency_cm-1": null, "optical_frequencies_at_gamma_cm-1": null, "highest_longitudinal_frequency_at_gamma_cm-1": null, "frequencies_at_zone_boundary_cm-1": null, "dispersion_cm-1": null, "density_of_states": null, "mean_frequency_cm-1": null, "zero_point_energy_meV_per_atom": null, "vibrational_entropy_J_per_K_mol_atoms": null, "isochoric_heat_capacity_J_per_K_mol_atoms": null}, "structure": {"cell": {"a": 9.91, "b": 14.722, "c": 3.851}, "sites": [["Sr", "4c", 0.0712, 0.3903, 0.4457], ["Sr", "4c", 0.099, 0.8333, 0.9858], ["Sr", "4c", 0.244, 0.5572, 0.9459], ["Fe", "2a", 0, 0, 0.5181], ["C", "4c", 0.2266, 0.2195, 0.6794], ["N", "2b", 0, 0.5, 0.9384], ["N", "4c", 0.1333, 0.2484, 0.8591], ["N", "4c", 0.1681, 0.9448, 0.5221], ["N", "4c", 0.1712, 0.6922, 0.4713]], "relaxed_in": "r²SCAN", "starting_structure": "a measured one from the Crystallography Open Database"}, "ground_state": {"method": "r²SCAN", "program": "dft", "energy_above_hull_meV_per_atom": 0, "magnetic_order": "antiferromagnetic", "kind_of_order_is_decided_in_this_method": false}, "notes_on_the_results": {"notes": ["Harmonic force constants are symmetric, but those from this crystal's frozen waves depart from that by up to 1.2 eV/Å², where under 0.01 is usual. So the waves' forces are unsound, perhaps because the electrons didn't keep one state as the atoms moved, and they don't show whether the crystal would distort. None of the spectrum's numbers counts as a value.", "The force constants are from frozen waves at 10 distinct wavevectors, on a superlattice that is at least 15 Å across. One more wave was calculated, where the interpolation was imaginary. One further wave was calculated apart, and the interpolation doesn't use it.", "It isn't settled whether any mode is imaginary. The lowest calculated mode is 108i cm⁻¹ at q = (1/2, 1/2, 0). That mode's stiffness is within the calculation's noise of zero. The mode's curvature is −0.97 eV/Å², and the noise is put at 1.14, which makes every low frequency unsure, above all a light atom's. It has 42% of its kinetic energy on N, 32% on Fe and 19% on Sr. N moves furthest.", "The sums over the modes don't count as values, since they need every mode to be real, which is in doubt. With every imaginary mode, which is 0.4% of all, taken as a real one of the same size, the sums over the zone give a mean frequency of 366 cm⁻¹, a zero-point energy of 68.0 meV per atom, and at 298 K an entropy of 25.8 and a heat capacity of 19.8 J/(K·mol of atoms). The lowest gap in the spectrum runs from 432 to 529 cm⁻¹.", "The forces are those of its calculated antiferromagnetic order at 0 K.", "The dispersion's lines are in the reciprocal axes of the conventional cell, and run from Γ up to the wave that doubles the primitive cell. A point with * is interpolated, which is least sure for the lowest branches, and can make a real mode imaginary. At ζ = 0 the longitudinal modes have their shift for that direction. The moments make some equivalent directions unlike. Each line is only one of those, and its indices don't say which. Here the interpolation may well make the lowest modes too soft. Only the lowest and the highest modes are listed, and … stands for the rest.", "The remaining notes are on the crystal's structure and ground state.", "Without a U, the gap in r²SCAN of a compound with moments on an open d shell can be several times too narrow."], "on_the_method": {"known_error": "This calculation's forces are unsound, so the errors that the method had in our tests don't apply to it."}}, "run_times": {"this_property": ["r²SCAN single point, 436 runs (spin-polarised): from 1.8 min (64 atoms, 24 k-points) to 21 min (128 atoms, 12 k-points) on 16 vCPUs (AMD EPYC), summing to 53 h.", "r²SCAN single point, 192 runs (192 atoms, 10 k-points, spin-polarised): 5.7 to 9.7 min each on 32 vCPUs (AMD EPYC), summing to 23 h.", "r²SCAN single point, 288 runs (spin-polarised): from 5.4 min (192 atoms, 12 k-points) to 19 min (256 atoms, 6 k-points) on 32 vCPUs, summing to 49 h.", "r²SCAN single point (64 atoms, 36 k-points, spin-polarised): 3.1 min on 16 vCPUs (AMD EPYC).", "PBEsol+U single point, 3 runs (64 atoms, spin-polarised): from 45 s (10 k-points) to 2.2 min (40 k-points) on 16 vCPUs (AMD EPYC), summing to 4.2 min.", "PBEsol+U search for the lowest filling of the orbitals (64 atoms, 4 k-points, spin-polarised, light settings): 10 min on 16 vCPUs (AMD EPYC).", "PBEsol+U relaxation (64 atoms, 10 k-points, spin-polarised, 6 steps): 3.6 min on 16 vCPUs (AMD EPYC).", "PBEsol+U single point with band energies, 2 runs (64 atoms, 40 k-points, spin-polarised): 2.4 min (bands at 20 k-points) and 3.0 min (bands at 33 k-points) on 16 vCPUs (AMD EPYC).", "PBEsol+U DFPT permittivity and Born charges with their ground state (64 atoms, 24 k-points, spin-polarised): 3.4 h on 32 vCPUs (Intel Xeon).", "phonopy, phonon spectrum and thermal properties from given force constants (32 atoms): 26 s on 4 vCPUs (Intel Xeon).", "phonopy, phonon density of states from given force constants (32 atoms): 6 s on 4 vCPUs (AMD EPYC).", "phonopy, phonon dispersion from given force constants (32 atoms): 3 s on 4 vCPUs (AMD EPYC).", "Together these used 3291 vCPU-hours."]}}